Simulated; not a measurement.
{"formula": "YPd5P", "space_group": "P4/mmm", "property": "optical response and colour of a metal", "method": {"name": "r²SCAN", "program": "dft", "known_error": "In our tests on 21 metals, its reflectance near 633 nm missed the measured one by 4 percentage points in the median, but by 19 to 28 in copper, TiN and AuAl₂, and in an earlier test by 38 in VN."}, "notes": ["The spectrum is that of independent particles, without local fields or spin–orbit coupling. The free electrons' damping isn't calculated, but taken as 0.1 eV. The transitions between bands are smeared by 0.1 eV, and their lifetimes, which would smooth peaks and dips, are left out.", "A reflectance is a flat surface's at normal incidence, and the colour is that of its mirror reflection in daylight. They and ε are means over polarisations. The film is free-standing and has that mean ε, and the sunlight is AM1.5G. The sphere is far smaller than the wavelength, and a value for a range is a mean over photon energy.", "The lowest plasmon is taken as the first energy at which ε₁ rises through zero with an ε₂ under 2, or under 5 if that zero is sharp."], "structure": {"cell": {"a": 4.014, "c": 7.053}, "sites": [["Y", "1a", 0, 0, 0], ["Pd", "1c", 0.5, 0.5, 0], ["Pd", "4i", 0, 0.5, 0.3017], ["P", "1d", 0.5, 0.5, 0.5]], "relaxed_in": "r²SCAN", "starting_structure": "a calculated one from the Alexandria database"}, "values": {"unscreened_plasma_energy_of_free_electrons_eV": 3.3, "least_unscreened_plasma_energy_over_polarisations_eV": 3.22, "polarisation_of_plasmon_and_onset": "none, as they are those of the mean ε", "lowest_plasmon_eV": null, "interband_onset_eV": null, "reflectance_percent": {"450 nm": 52, "550 nm": 60, "633 nm": 57, "650 nm": 56}, "permittivity_at_633_nm": {"ε1": 3.9, "ε2": 29}, "interband_ε2": {"0.5 eV": 18, "0.75 eV": 15, "1 eV": 17, "1.25 eV": 27, "1.5 eV": 35, "2 eV": 29, "3 eV": 12, "5 eV": 11}, "colour_CIELAB": {"L*": 81, "a*": -4, "b*": 7, "C*": 7}, "sunlight_absorbed_by_an_opaque_piece_percent": 45, "daylight_through_a_10_nm_film_percent": 19, "width_of_hyperbolic_range_eV": 0.0, "absorption_of_a_small_sphere_in_water_um2_per_um3": {"400 to 700 nm": 16, "700 to 1350 nm": 3.2}, "mean_interband_ε2_from_800_to_2500_nm": 22}, "ground_state": {"method": "r²SCAN", "program": "dft", "energy_above_hull_meV_per_atom": 11, "magnetic_order": "none"}, "notes_on_the_results": {"notes": ["The free electrons' plasma energy is 3.30 eV (3.2 across c and 3.5 along c). The mean ε₁ first rises through zero at 0.59 eV, but with an ε₂ of 22 that is too damped to count as a plasmon. The mean ε has no plasmon up to 24 eV.", "Up to 8 eV, the mean ε₂ of the transitions between bands has a local peak of 36 at 1.5 eV. It is already over 1 at 0.3 eV, the lowest energy that is looked at, so no onset is given.", "At 633 nm, by axis, ε is 0.46 + 32i across c and 11 + 21i along c. Depending on the polarisation, it reflects 61% across c and 50% along c, a contrast of 11 points.", "The absorption of a small sphere of it in water has no strong, clear peak between 0.5 and 5 eV, but rises to 49 μm² per μm³ by 5 eV. The sphere's plasmon needs ε₁ near −3.5 and a small ε₂.", "From 3.03 eV to 4.95 eV, ε₁ is negative for one polarisation and positive for another, and that is the widest of several such stretches. But to count as hyperbolic it has to be larger in size than ε₂ in both, and no such range is 0.05 eV wide. Within that stretch it comes nearest at 4.29 eV, where ε is 2.9 + 11i across c and −2.5 + 9.1i along c."]}, "run_times": {"this_property": ["r²SCAN single point with independent-particle optics (7 atoms, 512 k-points, 65 empty bands): 14 min on 4 vCPUs (AMD EPYC)."]}}